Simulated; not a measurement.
{"material": "amorphous Sn₄₀Zn₂₉Al₁₈Ga₁₃ oxide", "nominal_atomic_percent": {"Al": 7.05, "Ga": 5.09, "O": 60.86, "Sn": 15.66, "Zn": 11.35}, "how_its_cells_were_made": "The learned potential PET-MAD-S 1.6 cooled 6 melts of about 99 atoms (starting temperature 3200 to 4200 K) at 70 to 91 K/ps, with its pressure corrected to DFT's, to 45% of their starting temperature, and then to 300 K in a few ps. VASP, in r²SCAN+rVV10 without spin, then relaxed each glass's atoms and volume at 0 K. Springs kept the hot anions from pairing. So fast a quench leaves more disorder than a real glass has, and the composition may really crystallise or unmix.", "cell": "Number 5 of 6. One cell's values scatter about the glass's.", "atoms_in_the_cell": {"Al": 7, "Ga": 5, "O": 61, "Sn": 16, "Zn": 11}, "structure": {"method": "A learned potential's quench, last relaxed in r²SCAN+rVV10 by our DFT code.", "cubic_cell_side_angstrom": 10.796, "positions_angstrom": {"Al": [[5.51, 5.47, 8.0], [4.55, 2.49, 10.2], [6.42, 6.52, 2.42], [10.38, 6.57, 3.75], [6.03, 0.07, 8.75], [3.38, 9.9, 7.15], [5.05, 8.46, 9.09]], "Ga": [[2.68, 2.13, 7.24], [8.76, 6.96, 1.03], [9.02, 9.31, 5.4], [3.67, 9.61, 4.24], [5.42, 0.88, 2.1]], "O": [[6.61, 9.31, 9.45], [1.59, 2.52, 2.3], [3.07, 8.29, 2.95], [6.64, 4.41, 8.81], [8.44, 0.23, 4.91], [0.8, 3.92, 10.31], [2.35, 5.48, 1.5], [0.8, 7.67, 0.65], [10.47, 0.5, 1.98], [10.08, 6.06, 2.12], [6.73, 0.75, 7.21], [6.02, 1.71, 9.48], [6.5, 4.11, 3.92], [0.28, 3.4, 5.04], [6.96, 7.7, 1.25], [5.31, 10.33, 0.76], [7.15, 10.66, 2.45], [5.51, 9.11, 4.18], [3.82, 8.23, 10.58], [4.8, 8.06, 7.21], [3.78, 5.34, 7.64], [6.61, 6.12, 6.69], [8.47, 0.16, 10.56], [6.45, 2.37, 1.36], [1.38, 3.49, 7.59], [3.66, 0.1, 2.88], [4.44, 10.16, 8.58], [2.23, 6.22, 9.76], [0.03, 9.3, 9.3], [7.33, 8.99, 6.07], [2.07, 0.37, 7.33], [10.44, 9.49, 6.53], [8.17, 3.36, 6.21], [1.76, 10.14, 0.42], [3.92, 1.85, 0.94], [2.63, 8.85, 5.68], [10.03, 8.22, 4.28], [9.15, 8.81, 0.98], [5.34, 6.66, 9.38], [3.13, 2.41, 5.5], [9.45, 6.11, 10.35], [7.51, 5.37, 1.7], [6.98, 6.69, 4.1], [1.26, 6.22, 4.17], [3.57, 4.17, 3.55], [9.11, 3.22, 0.86], [4.2, 4.22, 10.65], [9.88, 4.7, 7.95], [5.75, 1.5, 4.05], [3.51, 2.53, 8.79], [4.74, 6.29, 2.0], [10.15, 1.6, 7.16], [4.12, 6.55, 5.08], [4.39, 10.65, 5.86], [9.03, 2.51, 3.45], [5.53, 3.56, 6.6], [8.53, 2.76, 9.09], [1.09, 6.58, 6.76], [9.5, 5.67, 5.07], [2.48, 8.54, 8.12], [0.2, 1.13, 9.65]], "Sn": [[3.06, 6.3, 3.29], [7.74, 3.52, 2.32], [0.56, 5.73, 0.37], [4.85, 3.15, 4.78], [0.19, 10.77, 7.93], [6.36, 10.76, 5.28], [1.81, 8.44, 9.98], [10.53, 2.92, 8.82], [7.22, 9.62, 0.69], [3.05, 6.99, 6.83], [0.22, 4.85, 6.34], [3.99, 6.17, 0.09], [5.89, 7.66, 5.52], [7.0, 2.71, 7.74], [10.39, 10.3, 0.28], [7.62, 5.04, 5.32]], "Zn": [[2.56, 4.34, 9.02], [3.75, 9.34, 1.44], [8.82, 0.54, 2.96], [9.5, 2.14, 5.37], [7.85, 1.95, 10.74], [0.79, 8.26, 5.53], [10.55, 2.51, 1.85], [3.13, 3.58, 1.59], [1.87, 3.01, 4.13], [8.4, 4.92, 9.36], [2.29, 0.83, 1.57]]}}, "density": {"method": "The volume that VASP's r²SCAN+rVV10 gave after the learned potential's quench.", "known_error": "It was 4% from the measured density (root mean square) in 45 oxide glasses and dense films.", "g_per_cm3": 5.45}, "thermal_conductivity": {"method": "Calculated by the harmonic theory of Allen and Feldman, in r²SCAN+rVV10 without spin, by our plane-wave PAW DFT code. That relaxed the cell's atoms again at its volume, to 0.003 eV/Å, and found its force constants by perturbation theory, at 500 eV and Γ. They were interpolated to 4×4×4 wavevectors, with the long-ranged forces of the Born charges. A mode's diffusivity sums its couplings to the others by the heat flux, and we gave that sum's delta function a Gaussian's standard deviation of 1.2 meV, which is four spacings of the lower half of the modes. The modes have Bose–Einstein statistics, and the structure is frozen at every temperature. Anharmonicity, the long free paths of sound waves, any electrons' heat and a film's interfaces are left out.", "known_error": "It usually reads low, and it failed its check on films. For about 55 bulk oxide glasses at room temperature, it gave a median 0.8 of the measured value, and 0.65 to 1.1 for eight in ten. About a quarter of those were measured as diffusivities, which we multiplied by our own heat capacities. For 19 oxide and nitride films the median was 0.8 too, but that range was 0.5 to 1.6, and it predicted the changes between one laboratory's films no better than assuming none. In–Zn and In–Ga–Zn oxides read 0.45 to 0.75, and no oxide of Hf or Zr could be checked. Other temperatures are nearly unchecked, and the cold values can be much lower still, as Si₃N₄'s was at 100 K.", "at_300_k_w_per_m_k": 0.766, "along_x_y_and_z_at_300_k_w_per_m_k": [0.762, 0.79, 0.747], "by_temperature_w_per_m_k": {"100 K": 0.402, "150 K": 0.543, "200 K": 0.644, "250 K": 0.715, "300 K": 0.766, "400 K": 0.829, "500 K": 0.864, "600 K": 0.885}}, "dielectric_response": {"method": "Perturbation theory in r²SCAN+rVV10 by our DFT code, on a shifted 2×2×2 mesh, with the ions' part from the harmonic modes at Γ. One soft mode can dominate that part in a cell.", "known_error": "These weren't themselves checked against measurements. In 356 oxide cells both constants were a median 2% above those of a method in VASP, whose static constant erred by about 25% against measured oxides. That one was 1.6 to 1.8 times too high for five of nine films with much La or Zr, and only 0.4 to 0.6 of the four highest measured constants, those of Nb₂O₅, SrTa₂O₆, LaLuO₃ and a bismuth borate.", "electronic_dielectric_constant": 3.73, "static_dielectric_constant": 11.6, "mean_born_charges_e": {"Al": 2.92, "Ga": 2.98, "O": -1.98, "Sn": 3.9, "Zn": 2.12}}, "run_times": ["r²SCAN+rVV10 relaxation, perturbation theory with a field and Allen–Feldman sums in our DFT code (100 atoms): 514 s on 16 vCPUs (AMD EPYC)."]}